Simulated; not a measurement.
{"formula": "BaGaF5", "space_group": "C2/c", "property": "electric field gradients and quadrupole couplings", "method": {"name": "r²SCAN", "program": "dft", "known_error": "In our tests on 74 crystals, 83 quadrupole couplings of various elements lay typically 10% from the measured ones, and within 25% four times in five, though small ones can be far off."}, "notes": ["The gradients are for atoms at rest. Vzz is the tensor's principal value of largest size. A coupling is the size of eQVzz/h, for the isotope's tabulated quadrupole moment Q (Stone, IAEA, INDC(NDS)-0833, 2021). A site's number counts its element's sites in the structure's order.", "The remaining notes are on the crystal's structure and ground state.", "The gap of a halide in r²SCAN is typically 25 to 35% too narrow, by our tests."], "caution": "The crystal's structure or ground state is in some doubt; see the notes after the results.", "structure": {"cell": {"a": 9.382, "b": 6.707, "c": 8.035, "beta": 114}, "sites": [["Ba", "4e", 0, 0.4619, 0.25], ["Ga", "4a", 0, 0, 0], ["F", "4e", 0, 0.0459, 0.25], ["F", "8f", 0.0644, 0.2678, 0.0043], ["F", "8f", 0.2019, 0.087, 0.605]], "relaxed_in": "r²SCAN", "starting_structure": "a calculated one from the Alexandria database"}, "values": {"sites": {"Ba": {"Vzz_1e21_V_per_m2": -3.62, "asymmetry": 0.03, "isotope": "137Ba", "quadrupole_coupling_size_MHz": 20.6, "highest_NQR_line_MHz": 10.3}, "Ga": {"Vzz_1e21_V_per_m2": 9.88, "asymmetry": 0.73, "Vzz_axis": "towards a neighbouring F", "isotope": "69Ga", "quadrupole_coupling_size_MHz": 40.8, "highest_NQR_line_MHz": 22.2}, "F1": {"Vzz_1e21_V_per_m2": 12.1, "asymmetry": 0.32}, "F2": {"Vzz_1e21_V_per_m2": 8.74, "asymmetry": 0.27}, "F3": {"Vzz_1e21_V_per_m2": 10.7, "asymmetry": 0.03}}}, "ground_state": {"method": "r²SCAN", "program": "dft", "energy_above_hull_meV_per_atom": 82, "magnetic_order": "none"}, "notes_on_the_results": {"notes": ["By Löwdin's projections, Ga's p orbital along the axis of Vzz holds 0.35 electrons, and the two across it 0.37 each on average. These counts move charge from anions to cations, so they compare only between sites with like neighbours, and to about 0.03 electron. In our tests an imbalance of under 0.2 electron followed the gradient poorly.", "The remaining notes are on the crystal's structure and ground state.", "Started from a learned potential's guess instead, DFT relaxes the crystal into another form, with space group C2/c and 14.34 Å³ per atom, which is 4 meV per atom lower.", "The crystal lies 82 meV per atom above another structure of this formula, a measured one (COD 1529817) in space group P2_12_12_1."]}, "run_times": {"this_property": ["r²SCAN single point with electric field gradients (14 atoms, 192 k-points): 6 s on 16 vCPUs (AMD EPYC).", "r²SCAN single point (14 atoms, 192 k-points): 8 s on 16 vCPUs (AMD EPYC).", "Together these used 3.7 vCPU-minutes."]}}